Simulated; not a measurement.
{"formula": "YRhIrSi2", "space_group": "I-4m2", "property": "orbital make-up of the electronic states", "method": {"name": "r²SCAN, with Löwdin's projections of the states", "program": "our DFT code", "known_error": "In our tests on 61 crystals, our DFT code and VASP agreed within 0.05 eV on a centre and 1 point on a share nine times in ten, but another choice of orbitals often changes a share by 10 to 60% of itself, and typically moves a centre by 0.1 eV, or by 0.3 for an early metal's d and 0.7 for a metal's p."}, "notes": ["Our DFT code projects the states on free atoms' orbitals, made orthogonal by Löwdin's method, and our own script averages over energy, so counts and shares are approximate.", "A shell's centre is the mean energy of the middle 80% of its filled states, over all its element's atoms, and its marks are the means around their 10% and 90% points. Its count includes its share of the bonds, so a formally empty shell has one too.", "Energies are from the Fermi level, and states are counted down to −12 eV, or −17 for Y 4d and Si 3p. A shell may have gaps between its marks, so its centre is a mean and needn't be a level. Weight in a distant band can pull a mark far out, and the centre too.", "Densities of states are of both spins, and are converged to about 5%, except beside narrow peaks and in dips. Those at the Fermi level are averaged over about 0.1 eV, so beside a steep edge they take in its tail.", "The rest of the states lies in shells that aren't named, such as most elements' outer s, or in no orbital, as between the atoms. Most metals' empty p shells aren't projected on, so their neighbours' counts and shares take in part of that weight.", "The d shell of Y is wide enough to take in part of the neighbours' states, so its weight in the filled states and at the Fermi level can be too high.", "These states are calculated without spin–orbit coupling, which would split Ir 5d."], "values": {"filled_shells": {"Y 4d": {"electrons_per_atom": 2.1, "centre_eV": -3.08, "lower_mark_eV": -8.3, "upper_mark_eV": -0.4}, "Rh 4d": {"electrons_per_atom": 8.4, "centre_eV": -3.56, "lower_mark_eV": -6.0, "upper_mark_eV": -1.7}, "Ir 5d": {"electrons_per_atom": 8.1, "centre_eV": -3.79, "lower_mark_eV": -6.2, "upper_mark_eV": -1.7}, "Si 3p": {"electrons_per_atom": 2.8, "centre_eV": -4.37, "lower_mark_eV": -7.2, "upper_mark_eV": -1.4}}, "states_at_the_fermi_level_per_eV_per_atom": 0.39, "mean_states_per_eV_per_atom_in_ranges_from_the_fermi_level": {"−1.5 to 0 eV": 0.4, "−0.3 to 0 eV": 0.33, "0 to 0.3 eV": 0.31, "0 to 1.5 eV": 0.47}, "shares_at_the_fermi_level_percent": {"Y 4d": 33, "Si 3p": 22, "Ir 5d": 17, "Rh 4d": 17, "the rest": 11}, "states_at_the_fermi_level_per_eV_per_atom_of_its_element": {"Y 4d": 0.63, "Rh 4d": 0.32, "Ir 5d": 0.33, "Si 3p": 0.21}}, "structure": {"cell": {"a": 4.05, "c": 9.95}, "sites": [["Y", "2a", 0, 0, 0], ["Rh", "2c", 0, 0.5, 0.25], ["Ir", "2d", 0, 0.5, 0.75], ["Si", "4e", 0, 0, 0.3775]], "relaxed_in": "r²SCAN", "starting_structure": "a calculated one from the Open Quantum Materials Database"}, "ground_state": {"method": "r²SCAN", "program": "our DFT code", "energy_above_hull_meV_per_atom": 0, "magnetic_order": "none"}, "notes_on_the_results": {"notes": ["Within 1.5 eV of the Fermi level the density of states, per eV and atom and averaged over about 0.1 eV, is highest (0.71) at −1.45 eV. Within 1.5 eV of the Fermi level it is lowest (0.29) at +0.25 eV."]}, "run_times": {"this_property": ["Our DFT code, r²SCAN single point with density of states (5 atoms, 10×10×10 k-mesh, 18×18×18 k-mesh for the density of states): 51 s on 4 vCPUs (AMD EPYC)."]}}